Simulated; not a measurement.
{"formula": "V2WCr", "space_group": "P4/mmm", "property": "orbital make-up of the electronic states", "method": {"name": "r²SCAN, with Löwdin's projections of the states", "program": "our DFT code", "known_error": "In our tests on 61 crystals, our DFT code and VASP agreed within 0.05 eV on a centre and 1 point on a share nine times in ten, but another choice of orbitals often changes a share by 10 to 60% of itself, and typically moves a centre by 0.1 eV, or by 0.3 for an early metal's d and 0.7 for a metal's p."}, "notes": ["Our DFT code projects the states on free atoms' orbitals, made orthogonal by Löwdin's method, and our own script averages over energy, so counts and shares are approximate.", "A shell's centre is the mean energy of the middle 80% of its filled states, over all its element's atoms, and its marks are the means around their 10% and 90% points. Its count includes its share of the bonds, so a formally empty shell has one too.", "Energies are from the Fermi level, and states are counted down to −17 eV. A shell may have gaps between its marks, so its centre is a mean and needn't be a level. Weight in a distant band can pull a mark far out, and the centre too.", "Densities of states are of both spins, and are converged to about 5%, except beside narrow peaks and in dips. Those at the Fermi level are averaged over about 0.1 eV, so beside a steep edge they take in its tail.", "The rest of the states lies in shells that aren't named, such as most elements' outer s, or in no orbital, as between the atoms. Most metals' empty p shells aren't projected on, so their neighbours' counts and shares take in part of that weight.", "These states are calculated without spin–orbit coupling, which would split W 5d.", "The remaining notes are on the crystal's structure and ground state.", "r²SCAN puts the magnetic metals Cr, Fe and Co too low in energy beside many of their compounds, so one that has been made can seem unstable, most of all where that element is among its competing phases.", "r²SCAN can give a metal moments that are too large, or that the real one lacks, and can choose the wrong order."], "values": {"filled_shells": {"V 3d": {"electrons_per_atom": 3.9, "centre_eV": -1.59, "lower_mark_eV": -3.5, "upper_mark_eV": -0.3}, "W 5d": {"electrons_per_atom": 5.1, "centre_eV": -2.27, "lower_mark_eV": -4.0, "upper_mark_eV": -0.6}, "Cr 3d": {"electrons_per_atom": 5.2, "centre_eV": -1.6, "lower_mark_eV": -3.2, "upper_mark_eV": -0.5}}, "states_at_the_fermi_level_per_eV_per_atom": 0.91, "mean_states_per_eV_per_atom_in_ranges_from_the_fermi_level": {"−1.5 to 0 eV": 1.57, "−0.3 to 0 eV": 1.09, "0 to 0.3 eV": 0.63, "0 to 1.5 eV": 0.53}, "shares_at_the_fermi_level_percent": {"V 3d": 50, "Cr 3d": 18, "W 5d": 17, "the rest": 16}, "states_at_the_fermi_level_per_eV_per_atom_of_its_element": {"V 3d": 0.9, "W 5d": 0.6, "Cr 3d": 0.66}}, "structure": {"cell": {"a": 3.006, "c": 6.038}, "sites": [["V", "2g", 0, 0, 0.2584], ["W", "1c", 0.5, 0.5, 0], ["Cr", "1d", 0.5, 0.5, 0.5]], "relaxed_in": "r²SCAN", "starting_structure": "a calculated one from the Alexandria database"}, "ground_state": {"method": "r²SCAN", "program": "our DFT code", "energy_above_hull_meV_per_atom": 43, "magnetic_order": "antiferromagnetic"}, "notes_on_the_results": {"notes": ["Within 1.5 eV of the Fermi level the density of states, per eV and atom and averaged over about 0.1 eV, is highest (1.85) at −0.85 eV. It stays above half of that from −2.08 to −0.03 eV, which reaches beyond those 1.5 eV. Within 1.5 eV of the Fermi level it is lowest (0.31) at +0.75 eV."]}, "run_times": {"this_property": ["Our DFT code, r²SCAN single point with density of states (8 atoms, 432 k-points, 2,904-point k-mesh for the density of states, spin-polarised): 32 s on 16 vCPUs (Intel Xeon)."]}}